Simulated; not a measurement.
{"title": "Dissociative adsorption, on bare α-Al₂O₃(0001): GaEt₃ dissociates at its bond to Et", "sort": "dissociative adsorption", "process": "Steps of this sort occur in chemical vapour and atomic layer deposition. These molecules and this surface are one of many combinations that were calculated for comparison, and need not be a working process.", "equation": "GaEt₃ → GaEt₂* + Et*", "notation": "A star marks what is bound to the surface. Et is ethyl.", "surface": "bare α-Al₂O₃(0001)", "molecules": ["GaEt₃, triethylgallium (TEGa)"], "series": [{"series": "on several surfaces: GaEt₃ dissociates at its bond to Et", "what_changes": "the surface", "here": "bare α-Al₂O₃(0001)"}, {"series": "on bare α-Al₂O₃(0001): MEt₃ dissociates at its bond to Et", "what_changes": "the central atom M", "here": "Ga"}, {"series": "on bare α-Al₂O₃(0001): GaL₃ dissociates at its bond to L", "what_changes": "the ligand L", "here": "Et"}], "method": {"slab": "The slab was cut from the bulk crystal, with 4 Al–O₃–Al layers, of which the lowest is held. Its back is bare and relaxed. The cell has r²SCAN+rVV10's own lattice constants. For this record DFT relaxed all but the 35 held atoms of the slab's 140 (Al₅₆O₈₄), in a periodic cell of 12.58 by 12.58 Å at 120° (1.37 nm²) that is 25 Å high. Any DFT that went into making the slab beforehand, as for its lattice constants, was done in our DFT code, another plane-wave PAW code.", "dft": "Plane-wave PAW DFT in VASP 6.6.1, with a cutoff of 500 eV, the Γ point alone, Gaussian smearing of 0.01 eV and a dipole correction. Each gas is one molecule in a box, at the same cutoff. The PAW datasets are VASP's Al, C_GW_new, Ga_d, H_GW and O_GW_new, whose projectors are applied in real space on slabs. Structures were converged on r²SCAN+rVV10's own forces, to 0.03 eV/Å unless a doubt says otherwise, by our optimiser, in which a learned potential only chooses the next point. Each energy is then a single point from a fresh start, with its total moment held at a whole number. Where a closed shell on a slab had orbitals that polarise easily, or a narrow gap, a start with opposed moments was tried too, and a triplet if that won, if the gap was narrow or, in r²SCAN+rVV10, if one atom had filled and empty levels close together. A molecule with a small gap was tried at other total moments. Other methods began from r²SCAN+rVV10's moments, and on a slab kept an open shell's total. The lowest state is given, and that search can miss a lower one. The values in HSE06-D3(BJ), rev-vdW-DF2 and RPBE are such single points on r²SCAN+rVV10's structures, and not those methods' own minima or saddles. RPBE has no dispersion term, so can put a state that dispersion binds, as it does a large adsorbed molecule, far too high. Short launches in RPBE start each run, seed its spins, and print the charges of r²SCAN+rVV10's orbitals, which they then hold still. Their energies and forces, of which VASP can warn, aren't used.", "search": "Paths were searched with the potential PET-MAD (PET-MAD-S 1.6, learned from r²SCAN without spin), with D3(BJ) added. From 6 choices of reacting atoms it relaxed 160 poses with the bonds half made, tried to climb from 32 of them to saddles, and drove the bonds from 20 other starts, and found 7 paths, repeats included. The choices were of these sorts: with the molecule's Ga brought to an O atom bonded to three Al, and its C to an Al atom bonded to three O, across the bond between those; with the molecule's Ga brought to an O atom bonded to three Al, and its C to an Al atom bonded to three O. A second learned potential made 171 further searches for saddles and relaxed 200 poses of the adsorbed gas. One of the lowest paths was then tried in DFT. A lower path, or another reaction altogether, may exist. Any barrier between the gas and the path's start wasn't searched for in DFT."}, "known_errors": ["This sort of step missed our check against measurements. Against 2 measured activation energies of water's and methanol's sticking on Si(001), with zero-point terms added, r²SCAN+rVV10 was off by 0.45 eV on average (123% of their mean size), and too low in each. On the same structures the error was 0.27 eV (74%) in HSE06-D3(BJ), 0.33 eV (92%) in rev-vdW-DF2, 0.15 eV (40%) in RPBE. An apparent activation energy of sticking is only a rough measure of the saddle's energy from the gas. No precursor was checked. These checks, and any counts of repeated searches, are from calculations in our DFT code, another code. On our DFT code's structures for 81 cases, VASP's barriers and energies differed from that code's by a mean 0.016 eV in r²SCAN+rVV10 (1.4% of their mean size), by 0.009 eV or less in HSE06-D3(BJ) and RPBE (under 1%), and by 0.031 eV in rev-vdW-DF2 (3%). In the 38 quickest of 64 cases that were repeated whole, r²SCAN+rVV10's values differed by a median 0.013 eV (1%). But three of those searches ended with another path or site, and had values up to fourfold, or 1.5 eV, apart.", "In 97 random steps of this kind, searched with one potential, a second search with twice the tries found a path more than 0.1 eV lower, or one with no barrier, in 16, where barriers averaged 0.9 eV. Three slower ones hadn't ended, and neither search can find a mechanism that wasn't among its routes.", "In our DFT code, a finer k-mesh moved barriers and reaction energies by under 0.01 eV on average (under 1%), and by 0.17 eV at most.", "Energies are electronic ones, extrapolated to no smearing, with no zero-point, thermal or entropy terms and no spin–orbit coupling. They hold for this slab and coverage, and the slab's size wasn't varied for this case."], "reacting_bonds": {"site_and_mechanism": "with the molecule's Ga brought to an O atom bonded to three Al, and its C to an Al atom bonded to three O, across the bond between those", "bonds_to_form": ["Ga141–O125", "C150–Al138"], "bonds_to_break": ["Ga141–C150"], "bonds_free_to_break_or_stay": ["O125–Al138"]}, "outcome": "No barrier was found along this path. DFT followed it downhill to the reacted state. It starts 0.37 eV below the reactants apart, with the gas's nearest atom 3.1 Å from one of the surface's. The gas can also stay whole, as the adsorbed complex, and the barrier from that is unknown.", "values": [{"quantity": "barrier from the path's start to its end", "definition": "No saddle was found, in r²SCAN+rVV10. The other methods didn't test that.", "eV": {"r²SCAN+rVV10": 0.0}}, {"quantity": "adsorption energy", "definition": "The energy of the adsorbed complex less that of the reactants apart. It's negative where the gas binds, before it reacts. Only places near the reacting sites were searched.", "eV": {"r²SCAN+rVV10": -2.21, "HSE06-D3(BJ)": -2.25, "rev-vdW-DF2": -1.85, "RPBE": -0.13}, "agreement": "The slab's 3 methods with dispersion agree on the sign, and span 0.40 eV, or 18% of r²SCAN+rVV10's value. RPBE, without dispersion, has the same sign as r²SCAN+rVV10."}, {"quantity": "reaction energy", "definition": "The energy of the path's end less that of the reactants apart. It's negative where the step releases energy. The product is the minimum in which this path ends, and may not be the lowest.", "eV": {"r²SCAN+rVV10": -2.47, "HSE06-D3(BJ)": -2.56, "rev-vdW-DF2": -2.15, "RPBE": -0.44}, "agreement": "The slab's 3 methods with dispersion agree on the sign, and span 0.41 eV, or 17% of r²SCAN+rVV10's value. RPBE, without dispersion, has the same sign as r²SCAN+rVV10."}, {"quantity": "reaction energy to the lowest product found", "definition": "The same equation's energy, to the lowest product of a separate search over sites and conformers, which a learned potential proposed and DFT relaxed. No path to that product was calculated. This case's series take this value. Its route or site, before it relaxed: with the molecule's Ga brought to an O atom bonded to three Al, and its C to an Al atom bonded to three O, across the bond between those. In it O125 is bonded to Al138, Al111, Al104 and Ga141; Al138 is bonded to O117, O129, O125 and C150; Ga141 is bonded to C143, O118, C157 and O125; C150 is bonded to H155, H154, C149 and Al138. The surface has also rebuilt (O83–Al139, O90–Al139 and O98–Al139 formed), which the value includes.", "eV": {"r²SCAN+rVV10": -2.65, "HSE06-D3(BJ)": -2.81, "rev-vdW-DF2": -2.32, "RPBE": -0.64}, "agreement": "The slab's 3 methods with dispersion agree on the sign, and span 0.49 eV, or 18% of r²SCAN+rVV10's value. RPBE, without dispersion, has the same sign as r²SCAN+rVV10."}], "notes": ["HSE06-D3(BJ)'s exact exchange is on VASP's coarser grid (PRECFOCK = Fast). "], "states": {"about": "All of these are r²SCAN+rVV10's, unless a key names another method. An atom's number is its place in the cell, and a bonded neighbour is any atom within about 1.3 times the sum of the covalent radii, which at a saddle can be a mere contact. Energies count from the surface before the step, with any arriving gas far away. A slab's gap and edges are those of the whole thin slab at its k-points, surface states and underside included, so they aren't the material's own. Where a molecule has no bound empty level, its LUMO is a state of its box. The dipole is the whole cell's, and is positive where its positive end is on top. Bader's charges are from VASP's smooth valence density, in basins that critic2 found, and in tests lay up to 0.23 e from those of our DFT code (about 6% of Si's, and 10% of H's). ", "in_order": [{"state": "the surface before the step", "is": "a minimum", "lengths_Å": {"O125–Al138": 1.69}, "bonded_neighbours_Å": {"O125": "Al138 1.69, Al111 1.80, Al104 1.89", "Al138": "O129 1.69, O117 1.69, O125 1.69, Al75 3.17"}, "bader_charges_e": {"O125": -1.64, "Al138": 2.45}, "gap_eV": {"r²SCAN+rVV10": 5.36, "HSE06-D3(BJ)": 6.16}, "band_edges_from_the_vacuum_eV": {"r²SCAN+rVV10": {"highest_filled": -6.7, "lowest_empty": -1.34}, "HSE06-D3(BJ)": {"highest_filled": -7.44, "lowest_empty": -1.28}}, "dipole_e_Å": -0.02}, {"state": "the arriving gas", "is": "a molecule of GaC₆H₁₅", "lengths_Å": {"Ga141–C150": 1.97}, "bonded_neighbours_Å": {"Ga141": "C150 1.97, C157 1.97, C143 1.97", "C150": "H154 1.10, H155 1.10, C149 1.53, Ga141 1.97"}, "bader_charges_e": {"Ga141": 1.21, "C150": -0.28}, "homo_lumo_gap_eV": {"r²SCAN+rVV10": 4.76, "HSE06-D3(BJ)": 5.5}}, {"state": "the adsorbed complex", "is": "a minimum off the path, the lowest that was found with the gas whole, which may lie at another site", "energy_eV": -2.21, "lengths_Å": {"Ga141–C150": 1.99, "C143–Al134": 2.1, "Ga141–O132": 2.03}, "bonded_neighbours_Å": {"O132": "Al134 1.78, Al106 1.86, Al104 1.98, Ga141 2.03", "Al134": "O121 1.71, O113 1.71, O132 1.78, H148 1.99, C143 2.10", "Ga141": "C150 1.99, C157 2.03, C143 2.24, O132 2.03", "C143": "H147 1.10, H148 1.11, C142 1.54, Al134 2.10, Ga141 2.24", "C150": "H155 1.09, H154 1.10, C149 1.54, Ga141 1.99"}, "bader_charges_e": {"O132": -1.59, "Al134": 2.46, "Ga141": 1.42, "C143": -0.64, "C150": -0.34, "sum over the atoms from the gas": -0.07}, "gap_eV": {"r²SCAN+rVV10": 5.14, "HSE06-D3(BJ)": 5.71}, "dipole_e_Å": 0.5, "other_bonds_since_the_reactants": "O132–Ga141, Al134–C143, Al134–H148 and Al138–C149 formed"}, {"state": "the path's start", "is": "no minimum, but the point from which DFT's free relaxation began, as the potential's search placed it", "energy_eV": -0.37, "lengths_Å": {"Ga141–O125": 4.08, "C150–Al138": 3.97, "Ga141–C150": 1.98, "O125–Al138": 1.69}}, {"state": "the path's end", "is": "a minimum", "energy_eV": -2.47, "lengths_Å": {"Ga141–O125": 2.0, "C150–Al138": 1.98, "Ga141–C150": 3.05, "O125–Al138": 1.85}, "bonded_neighbours_Å": {"O125": "Al138 1.85, Al111 1.87, Al104 2.00, Ga141 2.00", "Al138": "O129 1.73, O117 1.74, O125 1.85, C150 1.98", "Ga141": "O125 2.00, O118 2.03, C143 2.01, C157 2.01", "C150": "H154 1.10, H155 1.10, C149 1.54, Al138 1.98"}, "bader_charges_e": {"O125": -1.59, "Al138": 2.43, "Ga141": 1.52, "C150": -0.59, "sum over the atoms from the gas": -0.11}, "gap_eV": {"r²SCAN+rVV10": 4.64, "HSE06-D3(BJ)": 5.33}, "dipole_e_Å": 0.25, "other_bonds_since_the_reactants": "O118–Ga141, Al134–H148 and Al139–C156 formed"}]}, "structures": {"about": "Positions in Å of the reacting groups and the atoms that hold them, with the vacuum along +z. The slab is periodic in its plane, so two bonded atoms may be printed a cell apart. The minima and saddles are r²SCAN+rVV10's.", "the path's start": "Al75 9.88 -0.52 9.58; Al104 10.78 2.08 11.48; Al111 8.09 1.56 11.76; O117 11.46 -1.11 12.62; O118 10.56 3.56 12.62; O125 9.61 1.14 12.63; O129 8.58 -1.59 12.62; Al134 13.48 2.60 12.76; Al138 9.89 -0.52 12.75; Al139 8.99 4.15 12.76; Ga141 9.78 0.67 16.68; C142 11.09 2.26 18.66; C143 10.95 2.19 17.13; H144 11.75 3.08 18.98; H145 10.13 2.42 19.16; H146 11.52 1.34 19.07; H147 11.94 2.06 16.68; H148 10.55 3.14 16.75; C149 9.57 -2.30 16.58; C150 10.57 -1.15 16.62; H151 9.00 -2.32 15.65; H152 10.05 -3.28 16.68; H153 8.84 -2.22 17.40; H154 11.19 -1.21 17.53; H155 11.29 -1.23 15.79; C156 7.30 2.30 16.69; C157 7.82 0.86 16.67; H158 7.73 2.87 17.52; H159 7.56 2.83 15.77; H160 6.21 2.35 16.80; H161 7.42 0.31 15.81; H162 7.46 0.31 17.55", "the path's end": "Al75 9.88 -0.54 9.60; Al104 10.80 2.04 11.29; Al111 8.13 1.55 11.76; O117 11.41 -1.08 12.56; O118 10.51 3.56 12.73; O125 9.69 1.13 12.70; O129 8.62 -1.56 12.57; Al134 13.48 2.59 12.90; Al138 9.89 -0.61 13.28; Al139 8.91 4.22 13.01; Ga141 10.51 2.16 14.20; C142 12.18 2.35 16.69; C143 12.26 2.11 15.18; H144 13.17 2.35 17.16; H145 11.70 3.30 16.92; H146 11.59 1.56 17.17; H147 12.76 1.16 14.96; H148 12.87 2.96 14.79; C149 8.41 -0.83 15.79; C150 9.84 -0.62 15.26; H151 7.94 -1.69 15.30; H152 8.38 -1.00 16.87; H153 7.77 0.03 15.57; H154 10.33 0.18 15.83; H155 10.45 -1.51 15.50; C156 8.66 4.32 15.31; C157 8.99 2.82 15.35; H158 9.51 4.98 15.05; H159 7.79 4.56 14.67; H160 8.31 4.72 16.27; H161 8.08 2.24 15.15; H162 9.33 2.56 16.35"}, "run_times": ["search for the step's paths with the learned potential PET-MAD and D3(BJ) (162 atoms): 4,695 s on 16 vCPUs (Intel Xeon).", "first guesses at the step's saddles with the learned potential PET-MAD and D3(BJ) (162 atoms): 722 s on 16 vCPUs (AMD EPYC).", "searches for saddles and their ends with a learned potential, and not DFT, 3 runs (162 atoms): 29 to 272 s each on one shared H100.", "turning groups about their bonds, with no energies: 3 s on 4 vCPUs (Intel Xeon).", "relaxations with a learned potential, and not DFT, 2 runs (162 atoms): 68 s each on one shared H100.", "checks of the proposed structures with the learned potential PET-MAD and D3(BJ), 2 runs (162 atoms): 27 to 352 s each on 8 vCPUs (AMD EPYC).", "r²SCAN+rVV10 relaxation in VASP, with the learned potential PET-MAD choosing the steps, 9 runs (140 to 162 atoms): 437 to 2,843 s each on 32 vCPUs (AMD EPYC, Intel Xeon).", "r²SCAN+rVV10 single point in VASP, after a rough start in RPBE, 11 runs (140 to 162 atoms): 289 to 593 s each on 32 vCPUs (AMD EPYC, Intel Xeon).", "r²SCAN+rVV10 relaxation of a molecule in VASP, with the learned potential PET-MAD choosing the steps, 2 runs (22 atoms): 474 to 7,018 s each on 8 vCPUs (AMD EPYC).", "r²SCAN+rVV10 single point of a molecule in VASP, after a rough start in RPBE (22 atoms): 327 s on 8 vCPUs (AMD EPYC).", "r²SCAN+rVV10 search for saddles and their ends in VASP, with the learned potential PET-MAD choosing the steps (162 atoms): 2,902 s on 32 vCPUs (AMD EPYC).", "search for the lowest product with the learned potential PET-MAD and D3(BJ) (162 atoms): 561 s on 16 vCPUs (AMD EPYC).", "rev-vdW-DF2 single point in VASP, after a rough start in RPBE, 4 runs (140 to 162 atoms): 351 to 461 s each on 16 vCPUs (AMD EPYC, Intel Xeon).", "RPBE single point in VASP, after a rough start in RPBE, 4 runs (140 to 162 atoms): 235 to 360 s each on 16 vCPUs (AMD EPYC, Intel Xeon).", "HSE06-D3(BJ) single point in VASP, after a rough start in RPBE, 4 runs (140 to 162 atoms): 649 to 1,260 s each on 32 vCPUs (AMD EPYC).", "rev-vdW-DF2 single point of a molecule in VASP, after a rough start in RPBE (22 atoms): 172 s on 8 vCPUs (AMD EPYC).", "RPBE single point of a molecule in VASP, after a rough start in RPBE (22 atoms): 83 s on 8 vCPUs (AMD EPYC).", "HSE06-D3(BJ) single point of a molecule in VASP, after a rough start in RPBE (22 atoms): 109 s on 8 vCPUs (AMD EPYC).", "r²SCAN+rVV10 force constants by finite differences in VASP, 3 runs (140 to 162 atoms): 4,856 to 11,810 s each on 32 vCPUs (AMD EPYC).", "r²SCAN+rVV10 force constants by finite differences in VASP (22 atoms): 8,875 s on 8 vCPUs (Intel Xeon)."]}